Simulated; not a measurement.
{"material": "amorphous Al₇₀Zr₁₉Hf₁₁ oxide", "family": "amorphous high-κ oxides", "design": {"base": "Al", "second": "Zr", "second_percent": 19, "third": "Hf", "third_percent": 11, "fourth": null, "fourth_percent": 0, "nitrogen": 0}, "nominal_atomic_percent": {"Al": 26.42, "Hf": 4.15, "O": 62.26, "Zr": 7.17}, "method": "One cell of this glass, which learned potentials quenched from the melt and DFT then relaxed. One cell's values scatter about the glass's. Springs kept the hot anions from pairing. So fast a quench leaves more disorder than a real glass has, and the composition may really crystallise or unmix. VASP then calculated the cells in r²SCAN+rVV10 at one k-point, without spin. A cell counts as relaxed if no force is over 0.15 eV/Å. A learned potential proposes how the ions follow a strain or a field, and directions in which it slides are pinned. That can leave one cell's modulus a fifth too high. The moduli are Voigt's averages, an upper bound. Neighbours are counted within 1.32 times the cation's usual distance to its three nearest anions, and their means are over the cations. The mean bond length averages each kind of bond's median. The formation energy is from the elements' crystals and molecules, whose runs had their own cutoff and k-meshes, with no correction. The electrons' responses are plain r²SCAN's. The spectrum is of independent electrons on a finer mesh, with the empty bands raised by HSE06's shift. Tauc's line is fitted where α is 30,000 to 200,000 per cm, and no gap is given where it ends well below the cells' lowest transitions. The index is at 633 nm, from ε∞ in a finite field, with that spectrum's dispersion.", "check_against_measurements": {"summary": "Against measurements on dense films and bulk glasses of oxides and oxynitrides, this method's mean error, and its root-mean-square error in a change, were: density 1% low and 5% (45 cases); Young's modulus 18% low and 21% (29 cases); index 1% high and 3% (34 cases); dielectric constant κ 3% low and 37% (76 cases); Tauc gap 13% low and 23% (31 cases, and 1 with no value). Over amorphous materials of all sorts, they were 1% high and 2% for 50 bond lengths, and 1% high and 13% for 53 coordination numbers. No formation energy or thermal conductivity was compared.", "properties": {"density": {"bar": "met", "least_change_taken_as_resolved": "12%"}, "Young's modulus": {"bar": "missed, with an error in a change of 21% (23% among films), against a bar of 11% and 64% for predicting no change", "least_change_taken_as_resolved": "26%"}, "refractive index": {"bar": "missed, with an error in a change of 4.1% among films, against a bar of 3.5% and 19% for predicting no change", "least_change_taken_as_resolved": "7%"}, "dielectric constant κ": {"bar": "missed, with an error in a change of 37% (45% among films), against a bar of 15% and 90% for predicting no change", "least_change_taken_as_resolved": "57%"}, "Tauc gap": {"bar": "missed, with an error in a change of 23%, against a bar of 9% and 39% for predicting no change", "least_change_taken_as_resolved": "26%"}, "mean bond length": {"bar": "missed, with an error in a change of 2.7% among films, against a bar of 2% and 22% for predicting no change", "least_change_taken_as_resolved": "4%"}, "mean coordination number": {"bar": "missed, with an error in a change of 13% (15% among films), against a bar of 10% and 69% for predicting no change", "least_change_taken_as_resolved": "17%"}}}, "atoms_in_the_cell": {"Al": 26, "Hf": 4, "O": 61, "Zr": 7}, "density_g_per_cm3": 4.556, "youngs_modulus_gpa": 150.814, "mean_coordination": 5.162, "mean_bond_length_angstrom": 1.925, "formation_energy_ev_per_atom": -3.348, "bulk_modulus_gpa": 114.798, "shear_modulus_gpa": 58.864, "failures": [], "structure_from_the_learned_potential": {"cubic_cell_side_angstrom": 10.342, "positions_angstrom": {"Al": [[0.82, 0.02, 7.06], [8.833, 10.024, 9.24], [8.48, 8.376, 1.104], [6.05, 0.384, 0.275], [9.651, 5.848, 4.772], [3.451, 9.785, 5.958], [1.893, 3.308, 3.882], [7.454, 5.375, 1.16], [6.247, 3.343, 9.802], [9.733, 3.936, 1.799], [1.128, 1.061, 9.699], [9.449, 1.905, 5.39], [8.886, 4.804, 8.94], [0.966, 8.907, 1.301], [4.095, 3.744, 5.805], [4.472, 6.851, 6.464], [7.519, 2.17, 2.123], [3.531, 9.845, 10.271], [8.881, 2.111, 8.01], [2.088, 6.154, 5.123], [6.445, 6.795, 9.256], [3.458, 8.462, 3.564], [5.055, 6.8, 1.72], [7.516, 7.182, 6.613], [6.773, 4.86, 3.802], [0.23, 1.311, 3.057]], "Hf": [[3.49, 6.696, 9.55], [3.618, 2.021, 8.167], [0.714, 7.741, 8.865], [6.03, 9.913, 7.412]], "O": [[2.182, 2.398, 9.837], [2.885, 8.556, 9.312], [9.802, 5.244, 3.021], [7.493, 3.886, 2.452], [6.106, 6.477, 5.828], [6.431, 6.027, 2.508], [4.93, 0.171, 9.221], [9.998, 3.63, 8.178], [5.651, 4.027, 4.84], [4.574, 2.924, 9.697], [3.422, 5.356, 6.102], [7.675, 5.76, 7.859], [2.072, 6.783, 7.754], [10.139, 1.377, 6.864], [2.317, 8.169, 2.335], [2.516, 3.16, 7.006], [6.777, 1.987, 0.529], [10.111, 6.071, 8.665], [0.635, 5.252, 5.852], [2.212, 5.032, 3.687], [9.856, 8.984, 0.027], [5.141, 3.291, 7.187], [10.054, 9.241, 7.899], [6.236, 5.04, 10.254], [2.64, 4.872, 9.327], [3.58, 5.861, 1.254], [7.939, 8.866, 2.827], [1.87, 10.269, 0.494], [1.324, 7.149, 0.347], [3.283, 7.49, 4.985], [4.046, 10.038, 4.214], [1.108, 4.282, 1.379], [0.733, 7.118, 4.249], [6.798, 9.518, 5.576], [1.991, 1.987, 2.593], [8.097, 4.968, 4.992], [9.746, 1.221, 9.474], [9.347, 2.173, 2.05], [7.678, 0.585, 8.146], [5.039, 8.109, 2.902], [4.401, 0.767, 6.718], [3.375, 2.658, 4.599], [5.211, 7.553, 0.126], [7.776, 6.967, 0.308], [8.859, 7.441, 5.447], [7.504, 9.723, 0.251], [2.037, 0.542, 8.23], [4.564, 0.124, 1.322], [8.867, 4.56, 0.391], [9.331, 0.506, 4.34], [4.941, 6.378, 8.21], [6.379, 1.166, 3.1], [7.004, 8.187, 8.054], [1.713, 9.767, 5.718], [0.32, 2.672, 4.343], [7.569, 3.354, 8.616], [4.476, 8.628, 6.837], [4.445, 3.16, 1.994], [9.956, 7.738, 2.124], [0.477, 9.989, 2.643], [8.102, 2.613, 6.239]], "Zr": [[9.756, 8.784, 3.972], [1.211, 6.246, 2.237], [1.346, 4.72, 7.708], [3.021, 3.783, 0.671], [6.303, 9.56, 3.725], [6.888, 4.179, 6.597], [4.056, 1.569, 2.949]]}}, "structure_relaxed_by_dft": {"cubic_cell_side_angstrom": 10.337, "positions_angstrom": {"Al": [[0.805, 0.019, 7.048], [8.823, 10.021, 9.236], [8.483, 8.37, 1.108], [6.052, 0.382, 0.286], [9.643, 5.841, 4.762], [3.445, 9.78, 5.961], [1.892, 3.305, 3.89], [7.449, 5.371, 1.162], [6.241, 3.336, 9.796], [9.726, 3.934, 1.794], [1.126, 1.06, 9.695], [9.433, 1.906, 5.379], [8.885, 4.803, 8.935], [0.978, 8.904, 1.296], [4.085, 3.737, 5.814], [4.471, 6.851, 6.455], [7.517, 2.171, 2.123], [3.54, 9.823, 10.276], [8.873, 2.111, 8.005], [2.09, 6.152, 5.119], [6.444, 6.786, 9.254], [3.459, 8.464, 3.561], [5.045, 6.798, 1.722], [7.515, 7.183, 6.612], [6.763, 4.857, 3.802], [0.238, 1.309, 3.047]], "Hf": [[3.486, 6.692, 9.537], [3.604, 2.024, 8.167], [0.714, 7.747, 8.86], [6.023, 9.911, 7.411]], "O": [[2.163, 2.409, 9.815], [2.872, 8.554, 9.302], [9.785, 5.247, 3.011], [7.49, 3.886, 2.451], [6.106, 6.486, 5.819], [6.416, 6.019, 2.507], [4.933, 0.156, 9.227], [9.989, 3.628, 8.166], [5.642, 4.021, 4.844], [4.571, 2.905, 9.709], [3.425, 5.357, 6.097], [7.674, 5.762, 7.859], [2.075, 6.777, 7.753], [10.125, 1.378, 6.852], [2.325, 8.167, 2.325], [2.517, 3.164, 6.994], [6.777, 1.987, 0.53], [10.11, 6.069, 8.661], [0.634, 5.249, 5.846], [2.219, 5.025, 3.688], [9.86, 8.977, 0.021], [5.131, 3.289, 7.201], [10.029, 9.238, 7.888], [6.236, 5.037, 10.241], [2.656, 4.861, 9.313], [3.579, 5.855, 1.251], [7.933, 8.852, 2.823], [1.878, 10.263, 0.487], [1.328, 7.133, 0.339], [3.284, 7.491, 4.982], [4.048, 10.035, 4.221], [1.106, 4.28, 1.383], [0.735, 7.11, 4.244], [6.806, 9.524, 5.578], [1.997, 1.989, 2.59], [8.088, 4.965, 4.992], [9.74, 1.221, 9.467], [9.342, 2.171, 2.046], [7.67, 0.592, 8.149], [5.038, 8.105, 2.901], [4.396, 0.768, 6.72], [3.369, 2.65, 4.607], [5.202, 7.551, 0.126], [7.768, 6.963, 0.315], [8.854, 7.431, 5.439], [7.509, 9.718, 0.254], [2.021, 0.542, 8.215], [4.566, 0.12, 1.333], [8.86, 4.558, 0.387], [9.329, 0.5, 4.335], [4.945, 6.37, 8.2], [6.384, 1.163, 3.093], [6.996, 8.182, 8.057], [1.705, 9.759, 5.708], [0.315, 2.671, 4.335], [7.566, 3.353, 8.612], [4.474, 8.623, 6.839], [4.45, 3.167, 2.004], [9.963, 7.742, 2.119], [0.48, 9.983, 2.633], [8.086, 2.605, 6.231]], "Zr": [[9.752, 8.782, 3.97], [1.209, 6.241, 2.23], [1.342, 4.72, 7.704], [3.025, 3.782, 0.671], [6.301, 9.553, 3.727], [6.876, 4.176, 6.602], [4.061, 1.574, 2.958]]}}, "run_times": ["melt and quench on the learned potential PET-MAD-S 1.6 (with VASP's single points, to correct its pressure), 6 runs (98 atoms): 5,560 to 5,667 s each on 4 vCPUs (AMD EPYC).", "r²SCAN+rVV10 relaxation in VASP, 6 runs (98 atoms): 228 to 361 s each on 16 vCPUs (AMD EPYC, Intel Xeon).", "r²SCAN response to a field in VASP, 4 runs (98 atoms): 559 to 1,671 s each on 16 vCPUs (AMD EPYC, Intel Xeon).", "r²SCAN+rVV10 force constants in VASP, 4 runs (98 atoms): 537 to 869 s each on 16 vCPUs (AMD EPYC).", "r²SCAN+rVV10 elastic constants in VASP, 6 runs (98 atoms): 553 to 1,082 s each on 16 vCPUs (AMD EPYC, Intel Xeon).", "HSE06 levels in VASP, 4 runs (98 atoms): 124 to 210 s each on 16 vCPUs (AMD EPYC, Intel Xeon).", "r²SCAN optical spectrum in VASP, 4 runs (98 atoms): 422 to 878 s each on 16 vCPUs (AMD EPYC, Intel Xeon)."]}